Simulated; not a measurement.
{"material": "amorphous SiO₂/largely crystalline HfO₂ with an oxide layer of 75% Sr and 25% Nd", "family": "dipole layers between amorphous silica and largely crystalline hafnia", "design": {"dopant": "Nd", "codopant": "Sr", "share": 75}, "added_cations_1e14_per_cm2": {"Nd": 1.81, "Sr": 5.44}, "method": "Learned potentials made this structure. NEP89 quenched the two films, and PET-MAD relaxed them, and then, with every mass set to 25 u, melted the middle of the stack at 5000 K, held it at 3200 K for 4.5 ps, cooled it to 1400 K in 9 ps and then to 100 K, and relaxed it. r²SCAN in our DFT code at 500 eV (PAW, Γ point, dipole correction) then relaxed it for up to 12 steps, towards 0.12 eV/Å. Atoms tagged 0 stayed where the potentials put them, and those tagged 2 moved as one body. The undoped stacks' and crystalline oxides' values were calculated beforehand in our DFT code, with the same PAW files. A threshold shift is the vacuum step of a blank, which is the same stack with a layer of HfO₂, less this stack's. The learned potential is poor for open 4f shells, so it melted La in place of Nd, and only the DFT relaxation tells the two apart. There Nd is trivalent, with its 4f electrons held in the core, so their levels are left out of the gap.", "check_against_measurements": "This method missed its check: for six elements, differences between mean shifts were 0.32 V off, where 0.25 was allowed and predicting no change gives 0.44. That supports a large change's direction, and not its size. The other quantities are unchecked. No measured shift was compared for Nd. Measured with Sr alone, in other stacks: the most negative of five caps of unknown dose (Kirsch et al., Applied Physics Letters, 2008), whose shifts were 0.25 to 0.6 V in size (Sivasubramani et al., VLSI Symposium 2007).", "limits": "There is no silicon channel, gate metal or fixed charge, and the layer was put at the interface by hand. The potentials have no explicit long-range electrostatics. PET-MAD's energies favour large dipoles more than r²SCAN's do, so it probably exaggerates differences between layers. The slab's free faces can set its gap. The melt's height is fixed by an assumed volume for each oxide, which the added thickness mostly repeats.", "note": "This is one small glass. Its step scatters from glass to glass by 0.6 to 1.2 V, depending on the layer, so only the mean of many is a prediction. A state's shares are as our DFT code divides it among the atoms, and another division would give other shares.", "caution": "Some of these results are doubtful; see the notes after them.", "zero_of_the_shifts": "The blank only adds HfO₂ to HfO₂, which should shift nothing, yet its vacuum step lies 0.26 ± 0.05 V from that of the stack with no layer, for an unknown cause. So the zero of these shifts is unsure by about that much, and those from the blank were mostly more negative than the measured ones.", "threshold_shift_of_all_cells_V": {"mean": -0.955, "standard_error": 0.083, "cells": 128, "mean_from_the_stack_with_no_layer": -0.69}, "r2SCAN": {"vacuum_step_hafnia_less_silica_eV": -0.13, "slab_gap_eV": 4.053, "highest_filled_state_shares": {"Si": 0.01, "O": 0.94, "Hf": 0.03, "Sr": 0.02, "Nd": 0.0}, "lowest_empty_state_shares": {"Si": 0.15, "O": 0.69, "Hf": 0.01, "Sr": 0.11, "Nd": 0.04}, "threshold_shift_V": -1.243, "largest_force_left_eV_per_angstrom": 1.357, "dopants": {"Nd": {"effective_coordination_number": 4.84, "oxygen_bond_angstrom": 2.327, "share_of_its_oxygens_on_Si": 0.4, "share_of_its_oxygens_on_Hf": 0.7}, "Sr": {"effective_coordination_number": 5.24, "oxygen_bond_angstrom": 2.524, "share_of_its_oxygens_on_Si": 0.74, "share_of_its_oxygens_on_Hf": 0.37}}, "Si_O_Si_bridges": 41, "oxygens_on_one_Si": 14, "O_O_bonds": 0}, "structure_from_the_learned_potentials": {"cell_angstrom": [10.5, 10.5, 29.0], "elements": "Si Si Si O Si O Si O O O O Si Si Si Si O O Si O Si Si O O Si O Si O O Si O O Si O Si O Si Si O Si Si Si O O O O O O O O Si O O O O Si O O O O O O O O O O O O O O O O O O Hf Hf O O O O O O O O O Hf O O O O O O O O Hf O O O Hf O Hf O O Hf O Hf Hf Hf O O O Hf O O Hf Hf O O Hf O O Hf Hf O O O Hf Hf O O Hf Hf O Hf O O O O Hf Hf O O Hf O O Sr O Sr O O Sr Sr O Sr O O O Nd Nd O Sr O", "tags": "10111100011101110101110110100110100001000111000001010100100100000101011121111211211122212221211122121122112222222211222211212111121121211212122111111111111111111", "positions_angstrom": [[1.31, 8.506, 14.794], [4.583, 10.281, 6.119], [5.911, 6.468, 11.327], [9.261, 10.132, 12.065], [7.581, 0.73, 16.372], [8.192, 3.958, 10.088], [7.96, 3.932, 8.504], [3.571, 0.845, 5.361], [2.392, 4.998, 7.623], [2.276, 4.67, 11.886], [5.939, 6.889, 9.7], [8.533, 5.217, 11.073], [2.43, 1.911, 5.878], [2.852, 0.538, 11.479], [3.102, 6.006, 11.385], [3.113, 0.521, 9.848], [4.439, 0.126, 7.721], [2.311, 3.33, 12.807], [9.932, 1.533, 7.377], [9.734, 3.269, 12.822], [8.489, 0.821, 11.236], [5.921, 7.824, 12.116], [4.771, 2.489, 8.899], [0.187, 9.329, 11.909], [2.929, 7.32, 12.195], [3.667, 1.329, 8.523], [3.053, 6.292, 9.763], [2.744, 3.464, 5.449], [8.448, 7.494, 6.675], [7.345, 10.356, 17.783], [1.352, 10.459, 11.749], [3.612, 7.319, 6.406], [3.022, 3.439, 14.237], [7.721, 10.218, 5.937], [0.664, 5.128, 5.757], [2.115, 6.365, 8.454], [6.062, 6.389, 8.144], [9.048, 2.199, 11.85], [2.249, 4.91, 5.998], [8.604, 1.15, 8.231], [9.87, 1.815, 5.773], [4.676, 5.412, 11.513], [0.042, 8.468, 10.513], [8.843, 6.547, 10.235], [9.361, 3.34, 5.436], [0.924, 1.578, 5.308], [7.606, 2.42, 8.046], [9.434, 7.773, 7.953], [8.337, 8.736, 5.635], [9.988, 7.376, 9.435], [4.711, 6.505, 7.284], [4.042, 10.262, 12.181], [7.852, 10.403, 7.55], [6.899, 0.8, 11.204], [9.651, 4.77, 6.179], [9.295, 4.494, 7.752], [0.642, 6.34, 9.074], [6.132, 10.405, 5.592], [3.072, 6.178, 5.349], [9.641, 4.749, 12.129], [4.128, 8.732, 5.819], [7.008, 7.414, 7.369], [8.808, 6.131, 5.845], [6.715, 4.896, 8.134], [2.352, 7.602, 7.415], [2.277, 9.806, 14.73], [8.712, 0.802, 5.194], [0.347, 8.598, 13.37], [2.51, 1.845, 7.505], [9.058, 0.753, 9.704], [7.113, 5.454, 11.788], [0.776, 2.826, 13.037], [8.592, 1.761, 23.733], [3.008, 7.045, 19.649], [8.503, 10.48, 19.631], [4.388, 5.216, 19.986], [0.217, 8.71, 16.036], [8.562, 3.512, 21.778], [6.917, 6.916, 17.894], [1.29, 1.511, 16.489], [0.907, 8.747, 23.806], [6.162, 1.566, 16.319], [9.646, 5.316, 20.14], [1.647, 6.894, 18.017], [4.716, 5.249, 22.263], [8.595, 8.754, 23.742], [8.559, 0.0, 21.786], [1.957, 1.595, 19.443], [5.836, 3.503, 21.966], [3.346, 1.754, 23.745], [8.565, 7.011, 21.777], [4.459, 1.769, 20.155], [0.592, 7.006, 21.977], [2.993, 3.536, 19.637], [10.079, 10.461, 18.247], [4.311, 3.323, 18.104], [3.347, 8.744, 23.733], [7.306, 7.002, 23.359], [4.49, 0.101, 18.093], [9.972, 5.258, 22.264], [9.591, 3.59, 18.285], [6.894, 3.64, 18.039], [7.3, 3.507, 23.359], [3.313, 6.983, 21.785], [8.172, 7.027, 19.672], [3.262, 0.022, 19.726], [9.972, 8.752, 22.276], [3.306, 0.006, 21.788], [3.307, 3.494, 21.779], [3.345, 5.24, 23.739], [9.972, 1.755, 22.271], [0.905, 1.755, 23.801], [0.902, 5.255, 23.797], [7.303, 0.004, 23.367], [5.666, 8.705, 18.076], [1.888, 5.304, 19.975], [0.584, 3.505, 21.98], [2.057, 0.001, 23.376], [6.156, 8.75, 23.79], [0.585, 0.002, 21.993], [8.199, 3.547, 19.741], [5.57, 5.324, 18.211], [6.151, 5.254, 23.788], [1.671, 3.746, 18.051], [8.592, 5.262, 23.73], [0.375, 5.309, 18.456], [5.703, 1.879, 18.363], [9.721, 8.715, 20.09], [7.178, 1.697, 19.729], [2.055, 6.997, 23.37], [0.362, 8.576, 18.171], [4.4, 8.778, 20.15], [4.715, 1.754, 22.269], [1.958, 8.982, 19.372], [6.153, 1.76, 23.792], [9.678, 1.749, 20.134], [7.155, 8.806, 19.685], [4.723, 8.748, 22.266], [0.386, 1.911, 18.143], [5.831, 0.004, 21.982], [9.508, 7.066, 18.108], [2.056, 3.501, 23.368], [5.838, 6.999, 21.968], [8.84, 1.761, 16.653], [4.268, 8.391, 13.906], [2.189, 7.167, 14.944], [5.481, 9.515, 10.412], [8.062, 10.303, 15.167], [5.72, 8.718, 16.144], [5.512, 2.93, 11.004], [8.092, 8.072, 15.866], [9.016, 3.152, 14.22], [10.301, 0.748, 14.792], [7.11, 5.298, 19.899], [3.011, 2.142, 11.895], [4.915, 5.245, 16.344], [2.669, 5.162, 15.958], [8.541, 4.049, 16.207], [4.346, 7.116, 18.194], [3.504, 1.18, 15.691], [0.011, 5.132, 16.396]]}, "structure_after_r2SCAN": {"cell_angstrom": [10.5, 10.5, 29.0], "elements": "Si Si Si O Si O Si O O O O Si Si Si Si O O Si O Si Si O O Si O Si O O Si O O Si O Si O Si Si O Si Si Si O O O O O O O O Si O O O O Si O O O O O O O O O O O O O O O O O O Hf Hf O O O O O O O O O Hf O O O O O O O O Hf O O O Hf O Hf O O Hf O Hf Hf Hf O O O Hf O O Hf Hf O O Hf O O Hf Hf O O O Hf Hf O O Hf Hf O Hf O O O O Hf Hf O O Hf O O Sr O Sr O O Sr Sr O Sr O O O Nd Nd O Sr O", "tags": "10111100011101110101110110100110100001000111000001010100100100000101011121111211211122212221211122121122112222222211222211212111121121211212122111111111111111111", "positions_angstrom": [[0.739, 8.763, 14.579], [4.583, 10.281, 6.119], [5.889, 6.447, 11.349], [9.033, 10.215, 11.986], [6.91, 1.574, 15.835], [8.067, 3.976, 10.092], [7.96, 3.932, 8.504], [3.571, 0.845, 5.361], [2.392, 4.998, 7.623], [2.431, 4.222, 11.289], [5.946, 6.874, 9.712], [8.498, 5.276, 10.978], [2.43, 1.911, 5.878], [2.682, 0.336, 11.392], [3.111, 5.71, 11.298], [3.032, 0.526, 9.794], [4.439, 0.126, 7.721], [2.233, 3.174, 12.506], [9.932, 1.533, 7.377], [9.721, 3.457, 12.638], [8.306, 0.948, 11.22], [5.756, 7.77, 12.169], [4.771, 2.489, 8.899], [-0.068, 9.401, 11.747], [2.742, 6.612, 12.476], [3.667, 1.329, 8.523], [3.054, 6.366, 9.78], [2.744, 3.464, 5.449], [8.448, 7.494, 6.675], [6.647, 11.195, 17.207], [1.109, 10.493, 11.539], [3.612, 7.319, 6.406], [2.854, 3.583, 13.904], [7.721, 10.218, 5.937], [0.664, 5.128, 5.757], [2.115, 6.365, 8.454], [6.062, 6.389, 8.144], [8.671, 2.295, 12.07], [2.249, 4.91, 5.998], [8.604, 1.15, 8.231], [9.87, 1.815, 5.773], [4.739, 5.29, 11.394], [-0.129, 8.566, 10.353], [8.735, 6.566, 10.081], [9.361, 3.34, 5.436], [0.924, 1.578, 5.308], [7.606, 2.42, 8.046], [9.434, 7.773, 7.953], [8.337, 8.736, 5.635], [9.957, 7.358, 9.395], [4.711, 6.505, 7.284], [3.721, 9.812, 11.98], [7.852, 10.403, 7.55], [6.731, 0.809, 11.056], [9.651, 4.77, 6.179], [9.295, 4.494, 7.752], [0.646, 6.339, 9.092], [6.132, 10.405, 5.592], [3.072, 6.178, 5.349], [9.821, 4.811, 11.74], [4.128, 8.732, 5.819], [7.008, 7.414, 7.369], [8.808, 6.131, 5.845], [6.715, 4.896, 8.134], [2.352, 7.602, 7.415], [1.768, 9.984, 14.354], [8.712, 0.802, 5.194], [0.025, 8.497, 13.064], [2.51, 1.845, 7.505], [9.036, 0.944, 9.749], [7.189, 5.567, 11.874], [0.675, 2.723, 12.613], [7.741, 2.915, 23.084], [2.153, 8.116, 19.017], [7.68, 11.583, 19.015], [3.565, 6.345, 19.38], [-0.476, 9.415, 15.553], [7.71, 4.666, 21.13], [6.073, 8.128, 17.365], [0.819, 2.172, 16.1], [0.056, 9.901, 23.157], [5.553, 2.537, 15.745], [8.816, 6.401, 19.409], [0.722, 8.02, 17.571], [3.865, 6.403, 21.614], [7.744, 9.907, 23.093], [7.708, 1.154, 21.138], [1.118, 2.827, 18.901], [4.985, 4.656, 21.317], [2.495, 2.908, 23.096], [7.713, 8.165, 21.128], [3.644, 2.971, 19.469], [-0.26, 8.159, 21.328], [2.117, 4.719, 18.987], [9.323, 11.548, 17.693], [3.479, 4.614, 17.389], [2.496, 9.898, 23.084], [6.454, 8.156, 22.71], [3.72, 1.282, 17.512], [9.12, 6.411, 21.615], [8.799, 4.606, 17.549], [6.098, 4.755, 17.381], [6.449, 4.661, 22.71], [2.461, 8.137, 21.136], [7.325, 8.151, 19.086], [2.421, 1.203, 19.096], [9.121, 9.906, 21.627], [2.455, 1.16, 21.139], [2.456, 4.648, 21.13], [2.494, 6.394, 23.09], [9.121, 2.909, 21.622], [0.054, 2.909, 23.152], [0.051, 6.409, 23.148], [6.452, 1.158, 22.718], [4.854, 9.824, 17.626], [1.035, 6.336, 19.311], [-0.267, 4.659, 21.331], [1.205, 1.154, 22.727], [5.305, 9.904, 23.142], [-0.266, 1.156, 21.344], [7.45, 4.636, 19.063], [4.824, 6.498, 17.641], [5.3, 6.407, 23.139], [0.833, 4.919, 17.173], [7.741, 6.415, 23.081], [-0.592, 6.439, 17.602], [4.858, 3.081, 17.71], [8.904, 9.858, 19.516], [6.345, 2.784, 18.996], [1.204, 8.151, 22.721], [-0.442, 9.677, 17.701], [3.605, 9.959, 19.467], [3.864, 2.908, 21.62], [1.182, 10.137, 18.826], [5.302, 2.914, 23.143], [8.823, 2.902, 19.484], [6.316, 9.927, 19.248], [3.872, 9.902, 21.617], [-0.358, 2.932, 17.461], [4.98, 1.158, 21.333], [8.64, 8.253, 17.574], [1.205, 4.655, 22.719], [4.986, 8.153, 21.319], [8.151, 2.611, 16.152], [3.809, 8.242, 13.976], [1.485, 7.405, 14.985], [5.394, 9.423, 10.408], [7.385, 11.131, 14.637], [4.712, 9.961, 15.668], [5.415, 2.87, 11.039], [7.405, 8.763, 15.353], [9.217, 3.845, 14.09], [9.839, 1.171, 14.556], [6.275, 6.392, 19.229], [3.039, 1.808, 12.058], [4.51, 6.395, 15.579], [2.429, 5.328, 15.332], [7.598, 4.779, 15.521], [3.519, 8.166, 17.582], [3.263, 1.136, 15.069], [-1.601, 6.46, 15.792]]}, "notes_on_the_results": {"known_limit": "Where our DFT code holds a lanthanide's 4f shell in the core, it uses pslibrary's PAW files with an added f projector. That projector was set by agreement with VASP, so a repeat in VASP isn't wholly independent. "}, "run_times": ["melt and quench of 2 cells with the learned potential PET-MAD, 64 runs (161 atoms): 1,930 to 5,712 s each on 4 vCPUs (AMD EPYC, Intel Xeon).", "r²SCAN relaxation in our DFT code, 128 runs (161 atoms): 146 to 1,354 s each on 16 vCPUs (AMD EPYC, Intel Xeon).", "HSE06 single point in our DFT code, 4 runs (161 atoms): 535 to 1,103 s each on 16 vCPUs (AMD EPYC, Intel Xeon)."]}